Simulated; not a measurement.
{"formula": "EuZn2P2", "space_group": "P-3m1", "property": "the elastic constants, and the bulk, shear and Young's moduli, in a hybrid", "method": {"name": "small strains in a hybrid, starting from the crystal as relaxed in HSEsol", "program": "dft", "run_in": "HSEsol", "as_run": ["The DFT code strained the relaxed crystal in HSEsol. Its stresses aren't corrected for its coarse k-mesh, since r²SCAN may not hold this insulator's state."], "in_general": "The crystal is strained slightly along each independent direction, in the hybrid that relaxed it and its own magnetic order. Each cell's atoms are relaxed on a coarse k-mesh, and r²SCAN's change of stress on a fine one corrects for that, except in a magnetic or correlated insulator, or where a strain nearly closes r²SCAN's gap. The moduli are Hill's means at 0 K. The DFT code relaxes the crystal and each strained cell's atoms, and gives the stresses. Our own scripts combine them and fit the constants."}, "caution": "Some of these results are doubtful; see the notes after them.", "values": {"bulk_modulus_in_GPa": 74, "shear_modulus_in_GPa": 51, "Young's_modulus_in_GPa": 124}, "structure": {"cell": {"a": 4.043, "c": 6.913}, "sites": [["Eu", "1a", 0, 0, 0], ["Zn", "2d", "1/3", "2/3", 0.3687], ["P", "2d", "1/3", "2/3", 0.7306]], "relaxed_in": "HSEsol", "starting_structure": "a calculated one from the Materials Project"}, "notes_on_the_results": {"notes": ["The DFT code strained the relaxed crystal in HSEsol. Its stresses aren't corrected for its coarse k-mesh, since r²SCAN may not hold this insulator's state.", "Elastic constants in GPa (atoms relaxed under strains of about 1%, x along a and y in the plane of a and b): C₁₁ = 158, C₁₂ = 37.3, C₁₃ = 36.7, C₃₃ = 129, C₄₄ = 44.4, C₁₄ = 9.6.", "A polycrystal, by Hill's mean: bulk modulus 73.8 GPa, shear modulus 51.0 GPa, Young's modulus 124 GPa, Poisson's ratio 0.22."]}, "run_times": {"this_calculation": ["HSEsol relaxation in a fixed cell for the elastic constants, 5 runs (5 atoms, 144 k-points, spin-polarised): from 91 s (3 steps) to 4.7 min (6 steps) on 16 vCPUs, summing to 17 min."]}}